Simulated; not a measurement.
{"formula": "CaSe", "space_group": "Fm-3m", "property": "barrier to an ion's migration", "of": {"ion": "Se", "charge": -2, "mechanism": "vacancy", "path": "the easiest"}, "method": {"name": "HSE06 in a supercell, on paths from nudged elastic bands in the learned potential PET-MAD", "program": "The DFT code, with UPET 0.3.1 and ASE 3.30 for the paths", "known_error": "In our tests on 21 barriers of charged defects in insulators, nearly all of them vacancies, HSE06 missed the measured one by 0.16 eV on average and was too low in 17, where r²SCAN missed by 0.13 eV."}, "notes": ["The barrier is the least energy, above the lowest form of one isolated vacancy, at which the hops that were found join into an endless path. The energy to make the vacancy, its binding to other defects, and zero-point motion are left out.", "The potential's own figures come from structures that the learned potential PET-MAD relaxed and DFT didn't. The potential was trained on r²SCAN, and has no notion of charge.", "HSE06 samples the supercell's whole zone with one special k-point.", "The search follows a limited number of forms and hops, and can miss a lower path.", "Fixed settings of the search for hops, unless a run says otherwise: BFGS relaxes the defect's forms to 0.015 eV/Å or for 150 steps, whichever comes first. Each hop is first relaxed halfway along, in up to 5 of the roomiest ways past the atoms in between. Only hops that may bear on a barrier, and a few more, get a band, by one of those ways. Another way gets one only if its middle lies below that band's top, so a lower way can be missed. A band starts with 5 to 9 images between its ends, and has springs of 1 eV/Å² and the improved tangent. FIRE moves it to 0.3 eV/Å or for 25 steps, and then, with its top image climbing and looser limits for the others, to 0.04 eV/Å or for 80 steps. A band that passes a resting place is split there. A top image that hasn't settled is then moved on its own, by BFGS. A hop is given up if its ends relax to other places, if over 0.12 eV/Å is left on its top image, or if an atom jumps over 2.2 Å between images. In a larger cell BFGS relaxes each form and saddle to 0.01 eV/Å or for 110 steps, with a saddle kept from moving along its unstable mode, or along its band if none is found. It counts as lost there if its fastest atom's distance to one of its 4 nearest neighbours changes by over 0.3 Å. Any band still running 120 minutes into the search is stopped, and so is any relaxation at 180 minutes.", "Fixed settings of the denser bands in PET-MAD: up to 12 hops that still have no saddle, and may decide the easiest path or the barrier that was asked for, get such bands from two starts, and keep the lower. Those have 7 to 35 images between their ends, whatever number the run has set, and springs of 5 eV/Å². FIRE moves them whole for up to 250 steps, and only then do their top images climb, by BFGS. They are given up 220 minutes into the search, and in this potential the search's other two limits on time are 180 minutes longer than usual.", "Fixed settings of DFT's correction of a hop: it takes up to 10 quasi-Newton steps, which start from the potential's force constants and move no atom over 0.2 Å. They end once the next is predicted to change the energy by under 0.02 eV, or 0.06 after the last that is allowed, and that change is added. A saddle whose first forces reach 0.15 eV/Å (rms) is also tested by a step off it, if any step is left. HSE06 takes its own such steps after the semilocal functional's, from that one's geometry and force constants wherever it has settled the cell.", "The remaining notes are on the crystal's structure and ground state.", "The gap in r²SCAN+rVV10 is typically 20 to 30% too narrow, by our tests."], "values": {"barrier_eV": 1.96, "path_crosses_the_crystal": "in all three directions", "hops_calculated_in_DFT": [{"between": "two Se sites", "length_Å": 4.18, "direction": "along ⟨110⟩", "saddle_above_the_lowest_form_eV": 1.96}], "neighbours_of_the_moving_ion": {"at_the_limiting_saddle": "2 Ca at 2.62 Å, 4 more Ca at 3.52 Å and 4 Se at 3.74 Å", "nearest_other_atom_there": "Se at 4.80 Å", "nearest_Ca_there_had_they_not_moved": "2.09 Å", "nearest_Ca_when_it_is_on_its_lattice_site": "6 at 2.95 Å"}, "by_the_learned_potential_alone": {"barrier_without_size_correction_eV": 2.3, "energies_along_the_limiting_hop_without_size_correction_eV": [0.0, 0.39, 1.21, 1.98, 2.3, 2.04, 1.31, 0.43, 0.0], "limiting_hop_bows_by_Å": 0.0}}, "structure": {"cell": {"a": 5.908}, "sites": [["Ca", "4a", 0, 0, 0], ["Se", "4b", 0.5, 0.5, 0.5]], "relaxed_in": "r²SCAN+rVV10", "starting_structure": "a measured one from the Crystallography Open Database"}, "ground_state": {"method": "r²SCAN+rVV10", "program": "dft", "energy_above_hull_meV_per_atom": 0, "magnetic_order": "none"}, "notes_on_the_results": {"notes": ["The supercell has 54 atoms and repeats every 12.5 Å, with the crystal's lattice held. The vacancy is made by removing Se²⁻, against a uniform background charge, so no polaron goes with it. The lattice is r²SCAN+rVV10's, and HSE06's own could give another barrier. Nothing is added to HSE06 for the dispersion forces that the ground state's method has. The potential has no notion of charge, so its own energies may be those of another charge.", "The barrier isn't corrected for the strain between the defect and its periodic copies, which is often worth 0.1 eV. The potential's correction, from a cell of 324 atoms (21.7 Å), wasn't applied, since its energies shift there against each other by up to 0.36 eV, which for an anion's vacancy may come from a change of its charge in the potential, and not from strain. With the larger cell's energies, the potential's own barrier would go from 2.30 to 1.94 eV. No elastic band was run there, and its forms and saddles were only relaxed again, so one of them may have turned into another. By a sum over point charges, the charge's interaction with its copies makes the barrier too high by about 0.8 eV divided by the static permittivity, which wasn't calculated.", "For comparison, r²SCAN+rVV10 by the DFT code puts the limiting saddle 2.01 eV above the same form of the vacancy, in the same supercell, where HSE06 has 1.96. r²SCAN+rVV10's forces were already small for the saddle, which it left as the potential had relaxed it.", "On the vacancy as r²SCAN+rVV10 had relaxed it, HSE06 found forces of 0.03 eV/Å (rms), for which the change from relaxing, under 0.02 eV, was only estimated. On the saddle as the potential had relaxed it, HSE06 found forces of 0.07 eV/Å (rms), and took 1 step, which moved atoms by up to 0.03 Å.", "Of 2 candidate hops, the potential has a finished band for 1. Those with no finished band include one of 5.91 Å along ⟨100⟩, whose roughly relaxed middle lies at 7.93 eV.", "In the supercell the potential has 2.30 eV for the saddle that limits its own easiest path, and on the same structures, with no atom moved, a second potential, PET-OMat, has 2.36 eV."]}, "run_times": {"this_property": ["HSE06 single point, 4 runs: from 5 s (2 atoms, 5×5×5 k-mesh) to 82 s (53 atoms, 1 k-point, charged cell) on 16 vCPUs (AMD EPYC), summing to 3.7 min.", "r²SCAN+rVV10 single point, 5 runs: from 4 s (2 atoms, 5×5×5 k-mesh) to 30 s (53 atoms, 1 k-point, charged cell) on 4 vCPUs (AMD EPYC), summing to 2.0 min.", "The learned potential PET-MAD, relaxations and nudged elastic bands for a vacancy's hops, then single points of the smaller cell in PET-OMat (53 atoms, at least 1 path, minima and saddles relaxed again with 323 atoms): 55 s on 16 vCPUs (AMD EPYC).", "The learned potential PET-MAD, finite-difference Hessian to precondition DFT's steps, 2 runs (53 atoms): 49 to 52 s each on 4 vCPUs (AMD EPYC).", "Together these used 88 vCPU-minutes."]}}